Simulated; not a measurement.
{"formula": "YSc2Mg", "space_group": "P4mm", "property": "Bader charges", "method": {"name": "r²SCAN, with Bader's analysis of the density", "program": "our DFT code", "known_error": "In our tests on over 100 crystals, our DFT code's and VASP's mean charges of an element differed by 0.01 e in the median, and by about 0.3 e at most, in perchlorates, where our DFT code's match a calculation with all the electrons."}, "notes": ["A Bader charge is not an oxidation state: in a salt it's usually smaller, and in an alloy it also counts how the atoms share the space.", "Our own script averages the atoms' charges, and gives any maximum of the density on a bond between two like atoms of a non-metal or metalloid to those atoms.", "Electrons between the atoms, as in an electride, count as an atom's unless the density has a maximum there.", "The remaining notes are on the crystal's structure and ground state.", "r²SCAN can give a metal moments that are too large, or that the real one lacks, and can choose the wrong order."], "caution": "Some of these results are doubtful; see the notes after them.", "structure": {"cell": {"a": 3.543, "c": 8.425}, "sites": [["Y", "1a", 0, 0, 0], ["Sc", "1a", 0, 0, 0.4955], ["Sc", "1b", 0.5, 0.5, 0.7293], ["Mg", "1b", 0.5, 0.5, 0.2674]], "relaxed_in": "r²SCAN", "starting_structure": "a calculated one from the Alexandria database"}, "values": {"mean_charges_e": {"Y": 0.71, "Sc": null, "Mg": -0.73}, "mean_basin_volumes_Å3": {"Y": 25.3, "Sc": 23.4, "Mg": 29.0}, "electrons_outside_the_atoms_per_formula_unit": null}, "ground_state": {"method": "r²SCAN", "program": "our DFT code", "energy_above_hull_meV_per_atom": 54, "magnetic_order": "ferrimagnetic", "kind_of_order_is_decided_in_this_method": false}, "notes_on_the_results": {"notes": ["The density has maxima away from the nuclei, whose 0.53 electrons per formula unit belong to no atom.", "Some are so faint that a small change of the density could remove them. Sc has +0.27 e with them and about +0.05 without, so its charge is not settled.", "The basins leave out 4% of the cell, where the density is under 0.001 electrons per bohr³ or belongs to no atom.", "The remaining notes are on the crystal's structure and ground state.", "The magnetic order is undecided, since the lowest states are too close to rank with confidence."]}, "run_times": {"this_property": ["Our DFT code, r²SCAN single point with Bader charges (4 atoms, 2,048 k-points, spin-polarised): 1.8 min on 4 vCPUs (AMD EPYC)."]}}